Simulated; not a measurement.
{"material": "amorphous SiO₂/largely crystalline HfO₂ with an oxide layer of 50% Mo and 50% Yb", "family": "dipole layers between amorphous silica and largely crystalline hafnia", "design": {"dopant": "Yb", "codopant": "Mo", "share": 50}, "added_cations_1e14_per_cm2": {"Mo": 3.63, "Yb": 3.63}, "method": "Learned potentials made this structure. NEP89 quenched the two films, and PET-MAD relaxed them, and then, with every mass set to 25 u, melted the middle of the stack at 5000 K, held it at 3200 K for 4.5 ps, cooled it to 1400 K in 9 ps and then to 100 K, and relaxed it. r²SCAN in VASP at 420 eV (PAW, Γ point, dipole correction) then relaxed it for up to 12 steps, towards 0.12 eV/Å. Atoms tagged 0 stayed where the potentials put them, and those tagged 2 moved as one body. A threshold shift is the vacuum step of a blank, which is the same stack with a layer of HfO₂, less this stack's. The learned potential is poor for open 4f shells, so it melted Lu in place of Yb, and only the DFT relaxation tells the two apart. There Yb is trivalent, with its 4f electrons held in the core, so their levels are left out of the gap. Our DFT code has no PAW file of Eu, Gd or Yb with 4f in the core, so VASP calculated these cells. The undoped ones are our DFT code's.", "check_against_measurements": "This method missed its check: for six elements, differences between mean shifts were 0.32 V off, where 0.25 was allowed and predicting no change gives 0.44. That supports a large change's direction, and not its size. The other quantities are unchecked. No measured shift was compared for Mo. No measured shift was compared for Yb.", "limits": "There is no silicon channel, gate metal or fixed charge, and the layer was put at the interface by hand. The potentials have no explicit long-range electrostatics. PET-MAD's energies favour large dipoles more than r²SCAN's do, so it probably exaggerates differences between layers. The slab's free faces can set its gap. The melt's height is fixed by an assumed volume for each oxide, which the added thickness mostly repeats.", "note": "This is one small glass. Its step scatters from glass to glass by 0.6 to 1.2 V, depending on the layer, so only the mean of many is a prediction. A state's shares are of its weight inside VASP's PAW spheres, and another division would give other shares.", "zero_of_the_shifts": "The blank only adds HfO₂ to HfO₂, which should shift nothing, yet its vacuum step lies 0.26 ± 0.05 V from that of the stack with no layer, for an unknown cause. So the zero of these shifts is unsure by about that much, and those from the blank were mostly more negative than the measured ones. This layer's mean shift is negative from the blank and positive from the stack with no layer, so the calculation doesn't show which way it moves a threshold.", "threshold_shift_of_all_cells_V": {"mean": -0.118, "standard_error": 0.078, "cells": 128, "mean_from_the_stack_with_no_layer": 0.147}, "r2SCAN": {"vacuum_step_hafnia_less_silica_eV": -0.806, "slab_gap_eV": 1.933, "highest_filled_state_shares": {"Si": 0.0, "O": 0.9, "Hf": 0.09, "Yb": 0.0, "Mo": 0.0}, "lowest_empty_state_shares": {"Si": 0.0, "O": 0.25, "Hf": 0.04, "Yb": 0.02, "Mo": 0.7}, "threshold_shift_V": -0.59, "largest_force_left_eV_per_angstrom": 0.732, "dopants": {"Mo": {"effective_coordination_number": 4.06, "oxygen_bond_angstrom": 1.788, "share_of_its_oxygens_on_Si": 0.06, "share_of_its_oxygens_on_Hf": 0.59}, "Yb": {"effective_coordination_number": 5.39, "oxygen_bond_angstrom": 2.198, "share_of_its_oxygens_on_Si": 0.42, "share_of_its_oxygens_on_Hf": 0.42}}, "Si_O_Si_bridges": 44, "oxygens_on_one_Si": 8, "O_O_bonds": 0}, "structure_from_the_learned_potentials": {"cell_angstrom": [10.5, 10.5, 30.0], "elements": "Si O O Si O O O O O O O O O O Si O O O O Si O Si O Si O O O Si O O Si O Si Si O O O O O Si O O Si Si Si Si Si O O O O O O Si Si O O O Si Si Si Si O O O O O O Si Si O O O O Hf O O Hf Hf O O Hf O O O O O Hf Hf O O Hf Hf O O Hf O O O O O Hf O O O Hf Hf Hf O O Hf O O O Hf O O O O O O O O Hf O Hf Hf Hf Hf O O O O O O O O Hf Hf Hf Hf O O O Yb O O O Yb O O Mo O O Mo O O Mo Yb O O O O Mo O O O O O Yb", "tags": "10011111001101001000000010101101100110010001010000011001001111001111100122122122222111111222112121112121222112121222112211221121211122121222111111111111111111111111111111", "positions_angstrom": [[5.203, 5.371, 9.94], [6.033, 1.217, 6.37], [3.886, 8.082, 8.686], [5.696, 7.04, 12.228], [1.302, 1.2, 11.981], [10.039, 6.808, 11.445], [10.255, 0.567, 9.804], [6.384, 4.367, 10.552], [4.447, 2.524, 8.097], [1.002, 2.716, 5.333], [7.174, 6.83, 12.773], [7.376, 2.118, 11.098], [8.086, 0.843, 8.056], [1.461, 7.831, 9.817], [3.244, 1.565, 8.626], [6.092, 9.52, 7.902], [3.375, 2.678, 12.881], [9.304, 9.105, 8.105], [6.905, 5.936, 6.098], [1.547, 9.244, 5.937], [5.449, 5.414, 8.349], [9.769, 4.477, 8.566], [0.288, 3.91, 7.466], [2.596, 6.413, 6.06], [6.495, 0.103, 12.457], [10.462, 9.365, 5.658], [7.97, 10.083, 10.325], [6.982, 0.121, 7.072], [4.865, 5.82, 13.023], [3.762, 4.915, 10.416], [2.14, 1.703, 5.948], [8.691, 4.426, 11.663], [1.81, 7.228, 13.995], [4.805, 9.402, 8.873], [7.857, 9.764, 6.004], [8.679, 3.418, 9.216], [1.914, 7.448, 12.368], [8.753, 5.523, 7.876], [1.642, 5.239, 5.462], [2.888, 1.516, 11.811], [5.622, 3.816, 6.197], [9.032, 7.354, 6.041], [8.516, 5.862, 6.312], [7.747, 0.616, 11.574], [4.952, 2.414, 6.546], [0.041, 0.367, 11.427], [9.152, 8.893, 6.469], [4.192, 6.049, 6.04], [2.104, 0.169, 5.396], [2.278, 7.878, 5.355], [9.487, 4.816, 5.451], [3.015, 1.878, 10.214], [0.277, 9.303, 11.662], [5.515, 5.344, 6.713], [2.284, 7.912, 8.437], [5.258, 9.631, 10.384], [2.138, 6.531, 7.615], [2.01, 1.713, 7.584], [8.953, 10.391, 9.059], [0.774, 7.84, 11.275], [10.17, 5.179, 11.375], [7.785, 3.569, 10.546], [3.814, 0.082, 8.464], [1.738, 9.137, 7.54], [0.11, 4.982, 9.815], [9.207, 0.756, 12.283], [5.56, 6.821, 10.62], [3.804, 0.246, 12.236], [5.126, 9.863, 11.964], [0.465, 4.179, 5.876], [3.65, 2.209, 5.598], [4.991, 8.436, 12.693], [7.316, 10.056, 24.6], [2.068, 3.045, 24.618], [7.379, 8.496, 20.585], [2.068, 10.05, 24.606], [4.511, 6.542, 24.667], [2.546, 4.801, 20.591], [5.94, 3.045, 23.126], [9.755, 3.049, 24.664], [7.315, 3.052, 24.594], [0.695, 10.05, 23.134], [9.757, 6.552, 24.658], [3.485, 4.153, 18.476], [6.587, 8.437, 18.678], [9.332, 1.448, 19.175], [3.548, 2.994, 20.643], [6.702, 3.932, 16.493], [7.702, 1.303, 20.621], [2.068, 6.552, 24.616], [4.511, 3.04, 24.662], [0.697, 3.052, 23.143], [7.358, 4.699, 20.438], [6.702, 1.285, 18.785], [10.08, 4.8, 22.848], [2.467, 8.287, 20.557], [2.104, 8.298, 22.654], [6.04, 5.492, 15.487], [4.74, 6.307, 17.624], [9.098, 5.096, 19.454], [7.352, 8.3, 22.649], [10.468, 6.667, 19.167], [10.079, 8.301, 22.842], [6.142, 2.988, 20.868], [2.107, 4.802, 22.661], [8.61, 8.3, 24.231], [3.36, 1.293, 24.239], [10.183, 3.286, 19.476], [9.791, 6.366, 17.112], [7.354, 4.808, 22.645], [2.493, 1.1, 20.504], [4.511, 10.042, 24.664], [6.279, 10.123, 21.031], [9.757, 10.05, 24.657], [8.607, 1.3, 24.228], [7.351, 1.301, 22.642], [1.103, 8.361, 18.937], [6.626, 6.554, 20.908], [10.079, 1.303, 22.844], [4.824, 1.293, 22.843], [3.477, 6.533, 20.489], [8.478, 4.957, 15.004], [4.829, 4.796, 22.851], [3.36, 8.292, 24.24], [0.914, 10.039, 21.04], [4.318, 2.372, 14.986], [8.607, 4.8, 24.231], [10.216, 9.956, 19.375], [5.941, 10.046, 23.132], [5.097, 8.472, 16.16], [0.972, 2.992, 20.932], [0.889, 6.606, 21.006], [2.104, 1.305, 22.654], [4.828, 8.294, 22.849], [8.292, 2.546, 16.73], [7.317, 6.551, 24.61], [3.503, 0.799, 15.644], [0.698, 6.551, 23.139], [5.946, 6.546, 23.137], [3.363, 4.793, 24.244], [4.977, 2.768, 19.078], [0.803, 4.598, 12.294], [3.458, 9.954, 20.885], [0.548, 4.366, 15.544], [6.88, 4.896, 13.5], [0.886, 3.053, 17.64], [6.19, 3.052, 14.549], [1.162, 4.929, 19.108], [2.838, 10.472, 17.407], [3.63, 8.765, 18.527], [9.087, 10.108, 17.474], [5.088, 7.985, 17.825], [0.19, 7.028, 14.397], [3.149, 3.802, 15.766], [2.155, 4.28, 17.228], [6.539, 4.241, 18.58], [2.522, 5.778, 14.157], [7.845, 0.891, 17.33], [4.151, 6.52, 15.315], [2.046, 5.996, 16.911], [8.66, 3.12, 20.874], [5.198, 2.743, 16.907], [2.638, 8.17, 14.959], [10.012, 5.712, 15.494], [9.1, 8.018, 19.583], [1.362, 0.601, 18.8], [8.749, 10.096, 20.788], [6.777, 0.299, 16.174], [3.842, 1.171, 18.806], [2.889, 4.758, 12.301]]}, "structure_after_r2SCAN": {"cell_angstrom": [10.5, 10.5, 30.0], "elements": "Si O O Si O O O O O O O O O O Si O O O O Si O Si O Si O O O Si O O Si O Si Si O O O O O Si O O Si Si Si Si Si O O O O O O Si Si O O O Si Si Si Si O O O O O O Si Si O O O O Hf O O Hf Hf O O Hf O O O O O Hf Hf O O Hf Hf O O Hf O O O O O Hf O O O Hf Hf Hf O O Hf O O O Hf O O O O O O O O Hf O Hf Hf Hf Hf O O O O O O O O Hf Hf Hf Hf O O O Yb O O O Yb O O Mo O O Mo O O Mo Yb O O O O Mo O O O O O Yb", "tags": "10011111001101001000000010101101100110010001010000011001001111001111100122122122222111111222112121112121222112121222112211221121211122121222111111111111111111111111111111", "positions_angstrom": [[5.27, 5.309, 9.941], [6.033, 1.217, 6.37], [3.886, 8.082, 8.686], [5.869, 6.898, 12.216], [1.269, 1.082, 11.999], [10.235, 6.704, 11.549], [10.19, 0.631, 9.817], [6.55, 4.402, 10.511], [4.447, 2.524, 8.097], [1.002, 2.716, 5.333], [7.382, 6.7, 12.624], [7.361, 2.085, 11.0], [8.086, 0.843, 8.056], [1.524, 7.842, 9.869], [3.244, 1.565, 8.626], [6.092, 9.52, 7.902], [3.565, 2.386, 12.749], [9.304, 9.105, 8.105], [6.905, 5.936, 6.098], [1.547, 9.244, 5.937], [5.449, 5.414, 8.349], [9.769, 4.477, 8.566], [0.288, 3.91, 7.466], [2.596, 6.413, 6.06], [6.353, 0.16, 12.428], [10.462, 9.365, 5.658], [7.937, 10.064, 10.336], [6.982, 0.121, 7.072], [5.163, 5.558, 12.974], [3.883, 4.734, 10.467], [2.14, 1.703, 5.948], [8.887, 4.284, 11.579], [2.016, 7.305, 14.045], [4.805, 9.402, 8.873], [7.857, 9.764, 6.004], [8.736, 3.351, 9.142], [1.941, 7.856, 12.502], [8.753, 5.523, 7.876], [1.642, 5.239, 5.462], [2.864, 1.29, 11.755], [5.622, 3.816, 6.197], [9.032, 7.354, 6.041], [8.516, 5.862, 6.312], [7.677, 0.604, 11.575], [4.952, 2.414, 6.546], [-0.056, 0.35, 11.435], [9.152, 8.893, 6.469], [4.192, 6.049, 6.04], [2.104, 0.169, 5.396], [2.278, 7.878, 5.355], [9.487, 4.816, 5.451], [2.95, 1.794, 10.202], [0.05, 9.263, 11.537], [5.515, 5.344, 6.713], [2.284, 7.912, 8.437], [5.318, 9.508, 10.371], [2.138, 6.531, 7.615], [2.01, 1.713, 7.584], [8.93, 10.384, 9.071], [0.822, 7.891, 11.338], [10.355, 5.101, 11.353], [7.876, 3.503, 10.475], [3.814, 0.082, 8.464], [1.738, 9.137, 7.54], [0.18, 4.958, 9.779], [9.124, 0.757, 12.315], [5.56, 6.757, 10.623], [3.663, -0.079, 12.089], [5.1, 9.69, 11.941], [0.465, 4.179, 5.876], [3.65, 2.209, 5.598], [5.148, 8.278, 12.716], [7.981, 9.286, 24.042], [2.733, 2.275, 24.06], [8.082, 7.735, 20.038], [2.733, 9.279, 24.048], [5.176, 5.772, 24.109], [3.196, 4.078, 20.087], [6.605, 2.275, 22.568], [10.42, 2.279, 24.106], [7.98, 2.282, 24.036], [1.36, 9.28, 22.576], [10.422, 5.782, 24.1], [4.113, 3.373, 17.845], [7.269, 7.868, 18.141], [9.961, 0.705, 18.62], [4.196, 2.296, 20.063], [7.381, 3.288, 16.015], [8.342, 0.525, 20.067], [2.733, 5.782, 24.058], [5.176, 2.27, 24.104], [1.362, 2.281, 22.585], [8.017, 3.934, 19.914], [7.362, 0.546, 18.215], [10.745, 4.029, 22.29], [3.119, 7.599, 20.026], [2.769, 7.527, 22.096], [6.646, 4.989, 15.302], [5.351, 5.729, 17.42], [9.791, 4.354, 19.059], [8.017, 7.529, 22.091], [11.156, 5.91, 18.651], [10.744, 7.531, 22.284], [6.797, 2.206, 20.322], [2.772, 4.032, 22.103], [9.275, 7.53, 23.673], [4.025, 0.522, 23.681], [10.815, 2.522, 18.984], [10.344, 5.367, 16.715], [8.019, 4.037, 22.087], [3.162, 0.353, 19.924], [5.176, 9.272, 24.106], [6.968, 9.349, 20.483], [10.422, 9.28, 24.099], [9.272, 0.53, 23.67], [8.016, 0.53, 22.084], [1.754, 7.599, 18.422], [7.308, 5.801, 20.352], [10.744, 0.533, 22.286], [5.489, 0.523, 22.285], [4.097, 5.804, 19.965], [9.071, 4.322, 14.499], [5.494, 4.026, 22.293], [4.025, 7.522, 23.682], [1.582, 9.263, 20.476], [4.894, 1.94, 14.533], [9.272, 4.029, 23.673], [10.883, 9.2, 18.803], [6.606, 9.276, 22.574], [5.433, 7.794, 15.714], [1.624, 2.204, 20.399], [1.549, 5.818, 20.469], [2.769, 0.534, 22.096], [5.492, 7.524, 22.291], [8.94, 1.868, 16.186], [7.982, 5.781, 24.052], [4.034, 0.398, 15.178], [1.363, 5.78, 22.581], [6.611, 5.776, 22.579], [4.028, 4.023, 23.686], [5.612, 1.985, 18.522], [0.983, 4.491, 12.287], [4.11, 9.246, 20.432], [1.33, 3.812, 14.959], [7.254, 4.725, 13.275], [1.5, 2.373, 17.046], [6.705, 2.684, 14.036], [1.809, 4.127, 18.595], [3.342, 9.661, 16.69], [4.261, 8.171, 18.161], [9.797, 9.405, 16.904], [5.695, 7.416, 17.426], [0.465, 6.703, 14.355], [3.908, 3.574, 15.195], [2.728, 3.646, 16.732], [7.223, 3.504, 18.062], [2.894, 5.959, 13.926], [8.546, 0.192, 16.782], [4.617, 5.772, 15.174], [2.649, 5.414, 16.611], [9.302, 2.334, 20.342], [5.845, 2.11, 16.383], [2.557, 8.256, 15.198], [10.613, 5.046, 15.023], [9.764, 7.256, 18.992], [2.003, -0.148, 18.242], [9.425, 9.337, 20.22], [7.498, -0.411, 15.602], [4.493, 0.421, 18.269], [3.115, 4.495, 12.364]]}, "run_times": ["melt and quench of 2 cells with the learned potential PET-MAD, 64 runs (170 atoms): 2,215 to 4,688 s each on 4 vCPUs (AMD EPYC, Intel Xeon).", "r²SCAN relaxation in VASP, 128 runs (170 atoms): 1,305 to 7,396 s each on 16 vCPUs (AMD EPYC, Intel Xeon).", "HSE06 single point in VASP, 4 runs (170 atoms): 1,923 to 3,424 s each on 16 vCPUs (AMD EPYC, Intel Xeon)."]}